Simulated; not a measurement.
{"formula": "AgMnV2O7", "space_group": "C2", "property": "Bader charges", "method": {"name": "r²SCAN+U (U = 1.7 eV on Mn and 1 eV on V), with Bader's analysis of the density", "program": "our DFT code", "known_error": "In our tests on over 100 crystals, our DFT code's and VASP's mean charges of an element differed by 0.01 e in the median, and by about 0.3 e at most, in perchlorates, where our DFT code's match a calculation with all the electrons."}, "notes": ["Sites are numbered by element in the order of the structure's list, and are given only where an element's atoms differ by 0.05 e or more.", "A Bader charge is not an oxidation state: in a salt it's usually smaller, and in an alloy it also counts how the atoms share the space.", "Our own script averages the atoms' charges, and gives any maximum of the density on a bond between two like atoms of a non-metal or metalloid to those atoms.", "The remaining notes are on the crystal's structure and ground state.", "In our tests on oxides, the gap in r²SCAN with a U missed measured ones by 0.5 eV on average, and was about as often too wide as too narrow.", "r²SCAN+U can choose the wrong magnetic order, or give one to a crystal that really has none."], "structure": {"cell": {"a": 7.399, "b": 8.299, "c": 4.862, "beta": 106.3}, "sites": [["Ag", "2a", 0, 0, 0], ["Mn", "2a", 0, 0.3985, 0], ["V", "4c", 0.2032, 0.7388, 0.4173], ["O", "2b", 0, 0.8189, 0.5], ["O", "4c", 0.1216, 0.2264, 0.2638], ["O", "4c", 0.1472, 0.5561, 0.257], ["O", "4c", 0.2299, 0.3659, 0.802]], "relaxed_in": "r²SCAN+U (U = 1.7 eV on Mn and 1 eV on V)", "starting_structure": "a calculated one from the Open Quantum Materials Database"}, "values": {"mean_charges_e": {"Ag": 0.78, "Mn": 1.93, "V": 2.29, "O": -1.04}, "charges_of_unlike_sites_e": {"O1": -1.1, "O2": -1.05, "O3": -1.06, "O4": -1.0}, "mean_basin_volumes_Å3": {"Ag": 18.3, "Mn": 8.1, "V": 7.5, "O": 14.6}}, "ground_state": {"method": "r²SCAN+U", "program": "our DFT code", "energy_above_hull_meV_per_atom": 10, "magnetic_order": "ferromagnetic"}, "run_times": {"this_property": ["Our DFT code, r²SCAN+U single point with Bader charges (11 atoms, 384 k-points, spin-polarised): 37 s on 16 vCPUs (AMD EPYC)."]}}